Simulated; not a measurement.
{"formula": "NiMnTe6", "space_group": "R-3", "property": "band gap", "method": {"name": "HSE06, without phonons or spin–orbit coupling", "program": "dft", "known_error": "In our tests HSE06 left no gap in two magnets that are measured to have one of about 1 eV or more."}, "notes": ["The calculation keeps the crystal's symmetry, so it could miss a gap that needs orbitals or charges to order, or atoms to pair.", "The remaining notes are on the crystal's structure and ground state.", "r²SCAN can give a metal moments that are too large, or that the real one lacks, and can choose the wrong order."], "values": {"band_gap_eV": 0.0}, "structure": {"cell": {"a": 6.736, "c": 15.662}, "sites": [["Ni", "3a", 0, 0, 0], ["Mn", "3b", 0, 0, 0.5], ["Te", "18f", 0.0208, 0.3227, 0.7522]], "relaxed_in": "r²SCAN", "starting_structure": "a calculated one from the Alexandria database"}, "ground_state": {"method": "r²SCAN", "program": "dft", "energy_above_hull_meV_per_atom": 151, "band_gap_eV": 0.0, "band_gap_with_spin_orbit_eV": 0.0, "magnetic_order": "antiferromagnetic"}, "run_times": {"this_property": ["HSE06 single point with band energies (16 atoms, 32 k-points, bands at 5 k-points, spin-polarised): 91 s on 16 vCPUs (AMD EPYC).", "HSE06 single point with band energies (16 atoms, 32 k-points, bands at 5 k-points, spin-polarised): 2.1 min on 32 vCPUs (AMD EPYC).", "PBEsol+U single point, 2 runs (16 atoms, 16 k-points, spin-polarised): 8 to 11 s each on 4 vCPUs.", "PBEsol+U search for the lowest filling of the orbitals (16 atoms, 16 k-points, spin-polarised, light settings): 30 s on 4 vCPUs (Intel Xeon).", "Together these used 94 vCPU-minutes."]}}